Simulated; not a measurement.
{"formula": "Rb6H5Cl", "space_group": "C2/m", "property": "lattice thermal conductivity", "of": {"temperature_K": 300}, "method": {"name": "the phonons' Boltzmann equation with three-phonon, four-phonon and isotope scattering, and wave-like tunnelling between branches, on forces from r²SCAN+rVV10", "program": "The DFT code, phono3py 4.13 and FourPhonon 1.3, with our own scripts for the force constants", "known_error": "In our tests near 300 K, some in PBEsol, crystals that were too anharmonic for this method or had imaginary modes came out at 0.3 to 4 times the measured value."}, "notes": ["The crystal is taken as perfectly ordered, and any mixing of its elements on one kind of site, as in a solid solution, would usually lower the conductivity, and greatly if their masses differ widely.", "An element's sites are numbered in the order in which the structure lists them.", "Wavevectors q are in the reciprocal axes of the conventional cell.", "The remaining notes are on the crystal's structure and ground state.", "The gap in r²SCAN+rVV10 is typically 20 to 30% too narrow, by our tests."], "caution": "Some of these results are doubtful; see the notes after them.", "values": {"conductivity_W_per_m_K": null}, "structure": {"cell": {"a": 7.457, "b": 12.915, "c": 7.444, "beta": 109.5}, "sites": [["Rb", "4i", 0.2385, 0, 0.7641], ["Rb", "8j", 0.2377, 0.1756, 0.2443], ["H", "2a", 0, 0, 0], ["H", "4g", 0, 0.3351, 0], ["H", "4h", 0, 0.1671, 0.5], ["Cl", "2d", 0, 0.5, 0.5]], "relaxed_in": "r²SCAN+rVV10", "starting_structure": "a calculated one from the Alexandria database"}, "ground_state": {"method": "r²SCAN+rVV10", "program": "dft", "energy_above_hull_meV_per_atom": 11, "magnetic_order": "none"}, "notes_on_the_results": {"notes": ["The conductivity isn't settled, since at 300 K the calculated widths of its phonons are on average 11.8% of their frequencies, and we trust this perturbation theory only up to 8%. The fitted force constants give no imaginary phonon.", "The solution itself came to 1.55 W/(m K), as a mean over directions. That and the figures below may be far off, and count as no values. In our tests, crystals that were too anharmonic mostly came out at 0.4 to 0.9 times their measured conductivities, but CuI at 4 times. The force constants were fitted to the forces in 118 randomly displaced supercells, with Born charges found by perturbation theory with r²SCAN.", "By direction, the solution came to 1.64 W/(m K) along a, 1.44 along b and 1.58 along c.", "The heat capacity is 1.20 MJ/(m³ K). In displacements as large as classical thermal motion's, the cubic forces are 29% of the harmonic ones. The strongest bonds set that figure, which says little of a loosely held atom. Over all the modes, most of which carry little heat, the phonons' widths are on average 11.8% of their frequencies. Four-phonon collisions make 17% of the scattering of those that carry the heat.", "Half of the heat is carried by phonons below 31 cm⁻¹, and nine tenths below 64, in a spectrum that reaches 753 and whose widest gap runs from 157 to 426. Half is carried by free paths of over 21 nm, in modes that hold 1.7% of the heat capacity. Half is carried by phonons that are faster than 1.4 km/s, and half by those that live longer than 13 ps. These medians follow whichever modes still carry the heat, so more scattering can raise them.", "By frequency, in steps of 10 cm⁻¹ from zero, the shares of the heat are 5, 24, 18, 18, 10, 10, 8 and 3%, with 2% above 80. By branch, counted from the lowest at each wavevector, the first 6 carry 35, 17, 19, 3, 2 and 1%, and the other 30 together 24%.", "These are the 8 modes with the largest shares of the heat on this mesh of 810 wavevectors, each with its number of equivalent wavevectors, its frequency, speed and lifetime, and their joint share: branch 3 at q = (1/9, 0, 0), ×2, 15 cm⁻¹, 2.8 km/s, 84 ps, 2.6%; branch 3 at q = (0, 0, 1/9), ×2, 15 cm⁻¹, 2.8 km/s, 78 ps, 2.5%; branch 1 at q = (1/9, 1/5, 0), ×4, 11 cm⁻¹, 1.5 km/s, 120 ps, 2.0%; branch 1 at q = (0, 1/5, 1/9), ×4, 11 cm⁻¹, 1.5 km/s, 120 ps, 2.0%; branch 1 at q = (0, 1/5, 0), ×2, 8 cm⁻¹, 1.5 km/s, 190 ps, 1.8%; branch 1 at q = (1/9, 0, −1/9), ×2, 9 cm⁻¹, 1.4 km/s, 170 ps, 1.5%; branch 2 at q = (1/9, 0, −1/9), ×2, 9 cm⁻¹, 1.4 km/s, 150 ps, 1.4%; branch 3 at q = (0, 1/5, 0), ×2, 15 cm⁻¹, 2.9 km/s, 36 ps, 1.3%. The modes nearest Γ also stand for the longer waves that the mesh misses, so their shares, and those of the lowest frequencies, depend on the mesh. The four-phonon rates are sampled at random, so the lifetime and share of a mode that is scattered mostly that way can be far off.", "It would be 21% higher without four-phonon scattering, the same with one isotope of each element, and the same by relaxation times, which treat every collision as resisting the flow. Tunnelling between modes gives 14% of it, or 0.22 W/(m K), which is left out of the shares of the heat above. Our own correction for the longest sound waves, which phono3py's mesh samples poorly, gives 8% of the conductivity. In grains of 100 nm, whose walls scatter every phonon, it is 1.19 W/(m K), or 77% as much. That includes 0.22 W/(m K) of tunnelling, which was calculated again with the walls' scattering added to the modes' widths. Of the heat in those grains, tunnelling aside, half is carried below 37 cm⁻¹ and nine tenths below 67, and the lowest three branches carry 61%. With tunnelling, the conductivity within such a grain is 1.26 W/(m K) along a, 1.10 along b and 1.21 along c. Tunnelling isn't calculated again for the mean values without four-phonon scattering and with one isotope of each element, but is held at 0.22 W/(m K).", "By the fitted force constants, the lowest optical mode at Γ is 47 cm⁻¹, with 94% of its kinetic energy on Rb (67% on Rb1 and 27% on Rb2); and the lowest mode of the waves that double the cell, at q = (0, 0, 1/2), is 38 cm⁻¹, moving the atoms mostly along a, with 96% of its kinetic energy on Rb (74% on Rb2 and 22% on Rb1). Under 40 cm⁻¹ the fit can be off by tens of cm⁻¹, and can hide a weak instability. A mode can be low because its atoms are heavy, so these shares needn't show which atom is held most loosely.", "At 300 K its phonons are strongly damped. Heat then also shifts their frequencies, which is left out, and can change the value by a third or more. Hydrogen's zero-point motion is large, and its effect on the force constants is left out. In our test, r²SCAN gave LiH 1.5 times its measured conductivity, and NaH 3 times a pressed pellet's.", "A separate calculation of its harmonic spectrum, by frozen waves, found no imaginary mode at its own wavevectors."]}, "run_times": {"this_property": ["Drawing of randomly displaced supercells: 1 s on 4 vCPUs (AMD EPYC).", "r²SCAN+rVV10 single point, 88 runs: from 3 s (36 atoms, 6 k-points) to 48 s (60 atoms, 9 k-points) on 16 vCPUs, summing to 17 min.", "r²SCAN+rVV10 single point, 34 runs: from 8 s (36 atoms, 2 k-points) to 23 s (48 atoms, 2 k-points) on 4 vCPUs (Intel Xeon), summing to 10 min.", "r²SCAN DFPT permittivity and Born charges with their ground state (12 atoms, 3×3×3 k-mesh, further k-points of its own for the field's response): 6 s on 16 vCPUs (AMD EPYC).", "phono3py and FourPhonon, phonon Boltzmann transport with three-phonon scattering and randomly sampled four-phonon processes, after a fit of force constants to given forces (12 atoms, 810 three-phonon q-points): 5.2 min on 16 vCPUs (Intel Xeon).", "Together these used 6.7 vCPU-hours."]}}